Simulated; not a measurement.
{"material": "amorphous Sn₅₃Zn₂₄Ga₂₃ oxide", "family": "amorphous oxide semiconductors", "design": {"base": "Sn", "second": "Ga", "second_percent": 23, "third": "Zn", "third_percent": 24, "fourth": null, "fourth_percent": 0}, "nominal_atomic_percent": {"Ga": 8.7, "O": 62.19, "Sn": 20.04, "Zn": 9.07}, "method": "One cell of this glass, which learned potentials quenched from the melt and DFT then relaxed. One cell's values scatter about the glass's. Springs kept the hot anions from pairing. So fast a quench leaves more disorder than a real glass has, and the composition may really crystallise or unmix. VASP then calculated the cells in r²SCAN+rVV10 at one k-point, without spin. A cell counts as relaxed if no force is over 0.15 eV/Å. A learned potential proposes how the ions follow a strain or a field, and directions in which it slides are pinned. That can leave one cell's modulus a fifth too high. The moduli are Voigt's averages, an upper bound. Neighbours are counted within 1.32 times the cation's usual distance to its three nearest anions, and their means are over the cations. The mean bond length averages each kind of bond's median. The formation energy is from the elements' crystals and molecules, whose runs had their own cutoff and k-meshes, with no correction. The electrons' responses are plain r²SCAN's. ε∞ is from our DFT code, by perturbation theory on a 3×3×3 mesh, with the cells as VASP had relaxed them. The ions' part of κ is VASP's, with Born charges from a finite field at one k-point. The spectrum is VASP's, of independent electrons on a 3×3×3 mesh, with the empty bands raised by HSE06's shift. Tauc's line is fitted where α is 30,000 to 200,000 per cm, and no gap is given where it ends well below the cells' lowest transitions. The index is at 633 nm, from our DFT code's ε∞, with that spectrum's dispersion.", "check_against_measurements": {"summary": "Against measurements on dense films and bulk glasses of oxides and oxynitrides, this method's mean error, and its root-mean-square error in a change, were: density 1% low and 5% (45 cases); Young's modulus 18% low and 21% (29 cases); index 1% high and 3% (34 cases); dielectric constant κ 3% low and 37% (76 cases); Tauc gap 13% low and 23% (31 cases, and 1 with no value). Over amorphous materials of all sorts, they were 1% high and 2% for 50 bond lengths, and 1% high and 13% for 53 coordination numbers. No formation energy or thermal conductivity was compared. Those cases had ε∞ from VASP's finite field at one k-point, so the index and κ with our DFT code's ε∞ haven't been compared with measurements.", "properties": {"density": {"bar": "met", "least_change_taken_as_resolved": "12%"}, "Young's modulus": {"bar": "missed, with an error in a change of 21% (23% among films), against a bar of 11% and 64% for predicting no change", "least_change_taken_as_resolved": "26%"}, "refractive index": {"bar": "missed, with an error in a change of 4.1% among films, against a bar of 3.5% and 19% for predicting no change", "least_change_taken_as_resolved": "7%"}, "dielectric constant κ": {"bar": "missed, with an error in a change of 37% (45% among films), against a bar of 15% and 90% for predicting no change", "least_change_taken_as_resolved": "57%"}, "mean bond length": {"bar": "missed, with an error in a change of 2.7% among films, against a bar of 2% and 22% for predicting no change", "least_change_taken_as_resolved": "4%"}, "mean coordination number": {"bar": "missed, with an error in a change of 13% (15% among films), against a bar of 10% and 69% for predicting no change", "least_change_taken_as_resolved": "17%"}}}, "atoms_in_the_cell": {"Ga": 10, "O": 64, "Sn": 20, "Zn": 9}, "density_g_per_cm3": 6.22, "youngs_modulus_gpa": 119.998, "mean_coordination": 5.103, "mean_bond_length_angstrom": 2.01, "formation_energy_ev_per_atom": -1.782, "static_dielectric_constant": 15.631, "refractive_index": 2.105, "bulk_modulus_gpa": 119.13, "shear_modulus_gpa": 45.04, "electronic_dielectric_constant": 4.216, "hse06_gap_between_levels_at_gamma_ev": 2.315, "failures": [], "structure_from_the_learned_potential": {"cubic_cell_side_angstrom": 10.793, "positions_angstrom": {"Ga": [[2.636, 1.297, 2.392], [0.341, 8.384, 8.822], [1.394, 6.124, 0.043], [5.886, 1.069, 7.003], [4.477, 6.802, 0.273], [6.384, 5.292, 9.247], [9.99, 5.495, 5.229], [3.272, 4.508, 1.987], [6.051, 1.675, 9.877], [8.395, 2.773, 4.053]], "O": [[8.638, 9.356, 4.62], [9.4, 1.372, 4.775], [6.789, 3.005, 1.431], [1.58, 3.743, 1.564], [7.313, 5.594, 3.595], [5.876, 3.393, 9.239], [10.098, 8.224, 7.289], [1.266, 1.104, 1.124], [5.257, 0.368, 8.653], [1.697, 7.134, 9.34], [0.849, 4.562, 9.779], [1.436, 2.712, 6.371], [8.5, 4.728, 0.66], [8.794, 0.419, 1.999], [9.989, 2.922, 7.54], [2.154, 2.356, 8.944], [9.932, 6.779, 3.919], [9.801, 7.153, 9.687], [0.729, 4.678, 4.561], [8.814, 4.044, 5.306], [6.261, 10.453, 5.965], [3.861, 2.721, 2.115], [6.363, 9.472, 10.715], [1.914, 7.956, 1.133], [4.382, 8.102, 9.77], [9.498, 3.054, 2.622], [4.376, 6.282, 5.239], [3.179, 5.529, 0.401], [2.382, 5.368, 7.133], [2.943, 10.305, 10.139], [4.686, 8.019, 1.655], [10.353, 5.538, 7.043], [7.513, 1.793, 7.256], [8.207, 7.869, 1.913], [4.974, 5.244, 2.598], [8.144, 4.918, 8.612], [6.947, 7.095, 8.556], [6.104, 8.116, 4.122], [6.08, 10.537, 2.565], [2.632, 6.064, 3.079], [0.065, 9.788, 10.008], [5.066, 1.095, 0.544], [1.658, 1.807, 3.856], [0.147, 6.114, 1.418], [4.485, 2.267, 6.785], [2.777, 0.253, 6.458], [7.792, 1.288, 10.305], [7.839, 9.768, 8.256], [10.156, 2.181, 10.322], [0.474, 10.465, 5.108], [4.918, 8.203, 7.206], [6.099, 5.934, 0.168], [1.511, 7.492, 4.819], [2.057, 8.611, 7.47], [0.283, 9.363, 2.502], [3.582, 3.843, 4.699], [4.599, 5.635, 8.56], [8.004, 6.866, 5.983], [3.627, 8.953, 4.372], [3.111, 10.339, 1.999], [6.568, 2.648, 4.046], [4.32, 0.999, 4.032], [10.123, 0.077, 7.58], [6.26, 4.587, 6.534]], "Sn": [[4.52, 9.903, 0.605], [2.466, 5.503, 5.121], [3.076, 1.991, 5.357], [6.112, 8.985, 8.729], [1.403, 9.874, 0.684], [8.886, 6.772, 7.945], [8.048, 7.498, 3.938], [5.599, 1.745, 2.46], [4.423, 7.171, 3.438], [0.859, 4.117, 7.83], [9.849, 10.544, 3.568], [8.731, 2.574, 0.799], [8.037, 3.634, 7.131], [3.354, 7.208, 8.162], [2.039, 9.307, 5.64], [1.218, 2.717, 10.655], [5.332, 10.008, 4.362], [10.711, 1.395, 6.333], [0.844, 7.363, 2.825], [6.873, 5.029, 1.767]], "Zn": [[0.557, 3.342, 3.161], [9.211, 6.635, 0.642], [6.062, 6.686, 6.486], [8.85, 9.612, 6.606], [7.663, 9.699, 1.381], [4.631, 3.909, 7.716], [5.575, 4.351, 4.699], [9.127, 0.359, 9.198], [3.072, 0.601, 8.5]]}}, "structure_relaxed_by_dft": {"cubic_cell_side_angstrom": 10.774, "positions_angstrom": {"Ga": [[2.625, 1.29, 2.39], [0.359, 8.39, 8.781], [1.38, 6.112, 0.047], [5.876, 1.072, 6.987], [4.476, 6.772, 0.255], [6.383, 5.281, 9.234], [9.925, 5.534, 5.243], [3.267, 4.493, 1.991], [6.038, 1.65, 9.868], [8.363, 2.794, 4.055]], "O": [[8.611, 9.36, 4.592], [9.369, 1.381, 4.774], [6.776, 2.976, 1.434], [1.569, 3.73, 1.565], [7.338, 5.584, 3.574], [5.87, 3.375, 9.229], [10.092, 8.216, 7.246], [1.245, 1.097, 1.124], [5.24, 0.347, 8.634], [1.69, 7.114, 9.312], [0.838, 4.551, 9.766], [1.441, 2.713, 6.373], [8.492, 4.689, 0.636], [8.805, 0.456, 1.969], [9.967, 2.926, 7.535], [2.177, 2.358, 8.934], [9.927, 6.81, 3.91], [9.787, 7.165, 9.675], [0.699, 4.693, 4.575], [8.794, 4.043, 5.319], [6.26, 10.408, 5.978], [3.856, 2.708, 2.101], [6.35, 9.443, 10.685], [1.893, 7.934, 1.114], [4.367, 8.101, 9.748], [9.471, 3.069, 2.622], [4.368, 6.261, 5.232], [3.169, 5.506, 0.398], [2.39, 5.364, 7.126], [2.9, 10.277, 10.1], [4.663, 8.0, 1.645], [10.352, 5.55, 7.054], [7.512, 1.78, 7.237], [8.205, 7.883, 1.889], [4.978, 5.235, 2.593], [8.143, 4.916, 8.608], [6.931, 7.088, 8.512], [6.098, 8.085, 4.116], [6.132, 10.526, 2.599], [2.621, 6.05, 3.07], [0.028, 9.78, 9.995], [5.048, 1.055, 0.553], [1.639, 1.807, 3.854], [0.134, 6.088, 1.43], [4.473, 2.272, 6.772], [2.793, 0.249, 6.44], [7.78, 1.253, 10.293], [7.85, 9.739, 8.245], [10.143, 2.159, 10.292], [0.477, 10.458, 5.092], [4.901, 8.181, 7.175], [6.115, 5.934, 0.176], [1.521, 7.486, 4.813], [2.056, 8.619, 7.465], [0.27, 9.348, 2.49], [3.554, 3.836, 4.675], [4.574, 5.622, 8.598], [8.041, 6.814, 5.945], [3.626, 8.934, 4.362], [3.102, 10.306, 1.987], [6.532, 2.658, 4.048], [4.308, 0.983, 4.032], [10.14, 0.071, 7.573], [6.236, 4.581, 6.544]], "Sn": [[4.486, 9.851, 0.565], [2.447, 5.497, 5.115], [3.063, 1.99, 5.345], [6.104, 8.982, 8.691], [1.379, 9.856, 0.685], [8.88, 6.778, 7.937], [8.039, 7.501, 3.902], [5.584, 1.725, 2.462], [4.412, 7.156, 3.43], [0.854, 4.122, 7.819], [9.836, 10.551, 3.557], [8.724, 2.523, 0.811], [8.015, 3.627, 7.136], [3.344, 7.191, 8.14], [2.032, 9.298, 5.627], [1.219, 2.709, 10.634], [5.338, 9.98, 4.363], [10.679, 1.41, 6.329], [0.841, 7.351, 2.819], [6.877, 4.995, 1.762]], "Zn": [[0.54, 3.369, 3.169], [9.185, 6.618, 0.638], [6.071, 6.664, 6.466], [8.842, 9.615, 6.579], [7.654, 9.709, 1.348], [4.595, 3.899, 7.737], [5.542, 4.343, 4.702], [9.166, 0.311, 9.228], [3.058, 0.598, 8.461]]}}, "run_times": ["r²SCAN response to a field in our DFT code, 4 runs (98 to 103 atoms): 26 to 29 s each on one H100."]}